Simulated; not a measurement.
{"what": "Modifying a surface, as before an etch: added HF, on fluorinated bixbyite Y₂O₃(111), with 3.1 bridging F per nm²", "coverage": "4 HF molecules in the cell, which is 2.1 per nm², or 4 for each (1×1) cell of the unreconstructed face", "series": "The coverage changes, through 1, 2, 4, 6 and 8 in the cell.", "method": "Plane-wave PAW DFT in our DFT code, with a smooth cutoff centred on 570 eV, a Γ-centred 2×2 mesh, a dipole correction, and Gaussian smearing of 0.02 eV, extrapolated to zero. Slabs and gases were relaxed in r²SCAN+rVV10. RPBE, rev-vdW-DF2 and HSE06 are single points on the r²SCAN+rVV10 structures and lattice, and of those only rev-vdW-DF2 has dispersion. The cell keeps the untreated lattice, so a modified layer can be strained. Energies have no zero-point, thermal or spin–orbit terms, and none is a barrier. Each slab's energy had a search for lower electronic states, spin-polarised ones included (a lighter one in HSE06). Each gas is the lowest of a few shapes, in each functional's own lowest spin, which needn't be the measured ground state.", "starting_surface": "Y₄₈F₁₂O₆₆, over 194.0 Å². The slab was cut from the bulk crystal, with 3 trilayers, of which the lowest is held. Some of the top layer's O were each exchanged for two F, at places that were sought with the learned potential PET-MAD and ranked in r²SCAN+rVV10. Its back has the same ending, which is held too.", "search": "Basin hopping with short anneals, on the learned potentials PET-MAD-XS and PET-MAD-S (1.6), which have no spin, tried 7,546 structures, with the added atoms on the surface, in its bonds and beneath it. From the lowest, 400 more were tried on another learned potential. The surface's own atoms could move, but none was added or lost. A structure didn't count if a molecule had come off (but for a hydride that hydrogen bonds hold), if two like added atoms had bonded, if one lay among the held atoms, or if it stood over 6 Å above the starting top. DFT calculated 20 of them and relaxed 14, with PET-MAD-S choosing the optimiser's steps. The lowest in this cell needn't be the real surface's form, nor one that it can reach.", "known_errors": "This surface's values haven't been checked against measurements. On elemental metals, r²SCAN+rVV10 overbound 14 measured adatoms by a mean 12% of their bonds (0.41 eV), and RPBE erred by 5%. Against nine measured enthalpies of reactions among main-group gases, the bare electronic energies were off by a mean 2% (0.16 eV) in r²SCAN+rVV10, 8% in RPBE, 5% in rev-vdW-DF2 and 2% in HSE06. Against four of tungsten's fluorides, which also lack spin–orbit coupling, r²SCAN+rVV10 overbound by a mean 7% (0.9 eV). Removal energies haven't been checked against measurements, and aren't etch rates. They can jump by several eV between coverages, with how well the hole heals. Of about 1,600 whose remaining atoms another calculation also reached, a fifth were over 10% lower with the rest in its lowest known form. RPBE's removal energies can be far below the others'. In one test each on Si, TiN and HfO₂, relaxing the slabs in RPBE at its own volume raised them by 1, 5 and 19% (up to 0.65 eV), which closed under a fifth of that difference. A second search, twice as hard and from another seed, ended over 0.05 eV a cell above or below the first in 3 of 78 plain overlayers, and in 33 of 76 rebuilt layers. Those 33 differed by a median 3% of the mean reaction energy (0.04 eV), and four by over 10%. On the same structures and one k-point, VASP differed from our DFT code by a mean 0.7% in both 173 reaction energies (0.01 eV) and 100 removal energies (0.03 eV). Lower structures can still have been missed. A rebuilt layer's shift of levels depends on the structure that its search ended in, which all the methods share. In 76 such layers a second search moved it by a mean 22% (0.24 eV) in r²SCAN+rVV10, and by up to 2 eV, with a change of sign. It moved 78 plain overlayers' shifts by a mean 4%, and seven of those by 0.05 to 0.5 eV.", "lowest_structure_in_r²SCAN+rVV10": "Back bonds broken in the cell: 0. Added atoms that lie beneath a neighbour, other than H on N, O or a halogen: 3. Still whole: 0 of the 4 HF.", "reaction_energies_eV (negative is downhill)": [{"reaction": "HF(g) → HF(surface, split or whole)", "mean_from_the_starting_surface": {"r²SCAN+rVV10": -2.48, "RPBE": -1.64, "rev-vdW-DF2": -2.18, "HSE06": -2.14}, "methods_on_its_sign": "they agree", "mean_from_2_to_4_in_the_cell": {"r²SCAN+rVV10": -2.47, "RPBE": -1.57, "rev-vdW-DF2": -2.15, "HSE06": -2.08}}], "taking_off_an_atom": {"about": "The energy to take one atom of the surface into the gas, alone or with ligands from within 5 Å. PET-MAD-S ranked up to 12 unlike atoms that have enough within that reach, mostly with only their own and the nearest others, and DFT relaxed what the easiest of those left behind. That had no further search, so each value is an upper bound on its reaction's energy in this cell. A lone atom was taken from a modified site. Bonds and moves are net changes, since a like atom can drop into the hole. Only these products were tried.", "from_this_surface": [{"leaves_as": "YF₃(g)", "its_unpaired_electrons_in_r²SCAN+rVV10": 0, "energy_eV": {"r²SCAN+rVV10": 8.11, "RPBE": 5.46, "rev-vdW-DF2": 7.27, "HSE06": 6.87}, "methods_on_the_sign": "they agree", "bonds_cut": {"Y–O": 5, "Y–F": 8}, "its_ligands": "It had 1 of its 3 ligands, and took 2 from other atoms.", "atoms_tried": 12, "largest_move_of_the_rest_Å": 1.58}, {"leaves_as": "H₂O(g)", "its_unpaired_electrons_in_r²SCAN+rVV10": 0, "energy_eV": {"r²SCAN+rVV10": 1.79, "RPBE": 0.88, "rev-vdW-DF2": 1.52, "HSE06": 1.4}, "methods_on_the_sign": "they agree", "bonds_cut": {"Y–O": 3, "O–H": 1}, "net_bonds_gained_by_the_rest": {"Y–F": -1}, "its_ligands": "It had 1 of its 2 ligands, and took 1 from other atoms.", "atoms_tried": 7, "largest_move_of_the_rest_Å": 2.19}]}, "the_modified_layer": {"about": "All in r²SCAN+rVV10, as means over each group. For the surface's own atoms, two numbers are the values before and after the modification. Bonds are judged by distance. A back bond joins two of the starting surface's atoms, other than H and terminal groups, and counts as broken once it's 25% longer or another atom has gone into it. ICOHP (more negative for a stronger covalent bond, and not a bond energy) and the bond order ICOBI come from our DFT code's own, still provisional projection, and compare only between bonds of the same elements. Bader's charges are left out where their basins are in doubt. Löwdin's depend on the projection, and show only trends. An H on an anion can lie near enough to Y to count as bonded to it, here and in the removals, which is only a contact.", "added_atoms": [{"atoms": "3 F, bonded to 4 Y, with at least one of those over 0.6 Å above it", "height_over_those_Å": 0.14, "Bader_charge_e": -0.84, "Löwdin_charge_e": -0.44, "F–Y": {"length_Å": 2.357, "range_Å": [2.2, 2.54], "ICOHP_eV": -2.29, "ICOBI": 0.22}}, {"atoms": "1 F, bonded to 3 Y", "height_over_those_Å": 1.11, "Bader_charge_e": -0.86, "Löwdin_charge_e": -0.54, "F–Y": {"length_Å": 2.432, "range_Å": [2.41, 2.47], "ICOHP_eV": -2.25, "ICOBI": 0.24}}, {"atoms": "4 H, bonded to 1 O", "height_over_those_Å": 0.95, "Bader_charge_e": 0.56, "Löwdin_charge_e": 0.39, "H–O": {"length_Å": 0.961, "ICOHP_eV": -9.39, "ICOBI": 0.83}}], "lowest_and_highest_added_atom_over_the_starting_top_Å": [-3.71, 0.95], "mean_distance_to_the_nearest_like_added_atom_Å": {"F": 5.87, "H": 3.35}, "the_surface's_atoms": [{"atoms": "4 O, bonded to 1 H of the added atoms", "rise_Å": 0.54, "Bader_charge_e": [-1.45, -1.35], "change_of_Löwdin_charge_e": -0.02, "back_bonds_an_atom": {"before": 3.0, "kept": 3.0}, "kept_back_bonds": {"to": "Y", "length_Å": [2.206, 2.482], "ICOHP_eV": [-4.43, -2.43], "ICOBI": [0.612, 0.301]}}, {"atoms": "15 Y, bonded to 1 F of the added atoms", "rise_Å": -0.02, "Bader_charge_e": [2.22, 2.25], "change_of_Löwdin_charge_e": 0.03, "back_bonds_an_atom": {"before": 5.7, "kept": 5.7}, "kept_back_bonds": {"to": "F, O", "length_Å": [2.276, 2.314], "ICOHP_eV": [-3.62, -3.35], "ICOBI": [0.48, 0.438]}}], "broken_back_bonds_in_the_cell": 0}, "levels_eV": {"about": "The edges are the highest filled and lowest empty levels on the mesh, from the vacuum over the top face. The whole slab's are often states of its untreated back, so the upper half's take only levels with a third or more of their weight above about the starting slab's middle, and can jump by 1 eV or more as a level crosses that share. They are a thin slab's, which may be surface states, and aren't the bulk's ionisation energy or electron affinity.", "edges": {"r²SCAN+rVV10": {"before": {"whole_slab": [-6.03, -1.8], "upper_half": [-6.03, -1.8]}, "after": {"whole_slab": [-5.32, -1.25], "upper_half": [-5.62, -1.25]}}, "HSE06": {"before": {"whole_slab": [-6.72, -1.59], "upper_half": [-6.72, -1.59]}, "after": {"whole_slab": [-5.99, -1.15], "upper_half": [-6.31, -1.15]}}}, "rise_of_the_vacuum_level_over_the_held_atoms'_potential": {"r²SCAN+rVV10": -0.71, "RPBE": -0.65, "rev-vdW-DF2": -0.69, "HSE06": -0.73}}, "other_structures": {"others_that_r²SCAN+rVV10_relaxed_to_within_0.01_to_0.2_eV_a_cell": 6, "some_with_other_sites_or_bonds (which needn't be the next lowest)": [{"r²SCAN+rVV10_energy_above_this_one_eV_a_cell": 0.01, "added_atoms": "4 H bonded to 1 O; 3 F bonded to 3 Y; 1 F bonded to 4 Y, with at least one of those over 0.6 Å above it. Broken bonds of the surface's own: 3. New ones: 6."}, {"r²SCAN+rVV10_energy_above_this_one_eV_a_cell": 1.81, "added_atoms": "4 H bonded to 1 O; 1 F bonded to 1 Y; 1 F bonded to 2 Y; 1 F bonded to 3 Y; 1 F bonded to 4 Y. Broken bonds of the surface's own: 0. New ones: 1."}]}, "structure": {"about": "Relaxed in r²SCAN+rVV10, in Cartesian Å, and without its 34 deepest atoms.", "cell": [[14.966, 0.0, 0.0], [-7.483, 12.961, 0.0], [0.0, 0.0, 28.0]], "added": ["H 3.78 1.86 11.54", "H 11.45 2.38 11.51", "H -1.88 5.26 11.33", "H -1.97 11.91 11.32", "F 0.00 8.61 10.29", "F 5.44 1.07 8.76", "F 11.30 4.20 8.72", "F -0.01 0.03 6.88"], "others": ["F 1.90 12.34 10.70", "F -4.09 8.49 10.64", "F 2.00 5.20 10.62", "O 3.69 2.04 10.60", "O 11.36 2.23 10.57", "O -1.89 5.27 10.37", "O -1.94 11.94 10.36", "F -0.10 2.01 10.35", "F -5.72 12.01 10.35", "F 5.76 11.90 10.34", "O 7.26 8.66 10.12", "O 9.26 5.33 10.03", "O 7.45 2.33 10.00", "O 5.69 5.43 9.88", "O 3.96 8.50 9.84", "Y 1.85 3.16 9.58", "Y 11.25 0.04 9.58", "Y 9.17 9.68 9.58", "Y 7.56 6.58 9.52", "Y 9.37 3.18 9.50", "Y 5.50 3.29 9.48", "Y 3.68 6.37 9.39", "Y 7.60 0.12 9.33", "Y 11.06 6.53 9.32", "Y 5.59 9.81 9.23", "Y -1.76 9.83 9.18", "Y -0.18 6.47 9.18", "Y 2.02 9.49 9.17", "Y -3.87 12.83 9.12", "Y -1.76 3.17 9.11", "Y 7.47 12.94 9.09", "O 0.21 10.86 8.80", "O -2.01 7.68 8.78", "O 1.74 7.31 8.73", "O -3.90 10.65 8.64", "O 0.17 4.22 8.62", "O 3.65 11.08 8.61", "O 3.45 4.09 8.59", "O 9.61 0.98 8.58", "O 9.43 7.83 8.53", "O 1.85 1.15 8.48", "O 13.01 1.02 8.46", "O 7.61 10.86 8.41", "O 7.37 6.34 7.36", "O 5.81 3.31 7.34", "O 9.18 3.40 7.34", "O 3.97 6.63 7.19", "O 7.29 0.10 7.13", "O 11.25 6.25 7.09", "O 5.45 9.47 7.03", "O -1.69 9.84 6.94", "O -3.51 12.88 6.93", "O 1.92 9.48 6.93", "O -0.21 6.54 6.92", "O -1.93 3.47 6.92", "Y 0.24 10.96 6.50", "Y 1.91 7.26 6.48", "Y -2.13 7.66 6.47", "Y 3.98 4.39 6.45", "Y 9.17 1.25 6.42", "Y 9.30 7.32 6.41", "Y 3.69 10.77 6.31", "Y -3.71 10.74 6.30", "Y 7.47 4.34 6.28", "Y 0.02 4.37 6.28", "Y 5.61 1.33 6.24", "Y 10.99 4.19 6.23", "Y 5.82 7.43 6.18", "Y 7.22 10.73 6.12", "Y 2.06 0.87 6.09", "Y 13.17 1.34 6.08", "O 5.37 12.08 5.69", "O -5.69 11.55 5.68", "O 0.33 2.27 5.67", "O 2.01 12.14 5.62", "O 2.06 5.16 5.61", "O -4.04 8.61 5.60", "O 3.65 2.39 5.49", "O 11.07 1.95 5.48", "O 7.73 8.61 5.47", "O 7.57 2.31 5.29", "O 9.17 5.41 5.29", "O 5.67 5.25 5.28", "O -1.66 7.55 4.28", "O -0.11 10.62 4.28", "O 1.77 7.75 4.28", "O 5.52 0.79 4.10", "O 11.52 4.38 4.10", "O 5.41 7.78 4.10", "O 3.71 10.48 4.07", "O -3.45 10.93 4.07", "O -0.26 4.50 4.07"]}, "run_times": ["r²SCAN+rVV10 relaxation of the starting surface in our DFT code, with other functionals' single points (126 atoms): 886 s on 16 vCPUs (AMD EPYC).", "r²SCAN+rVV10 relaxations of a gas in our DFT code, with other functionals' single points, 3 runs (2 to 4 atoms): 286 to 1,851 s each on 8 vCPUs (AMD EPYC, Intel Xeon).", "relaxations with the treatment undone, on the learned potential PET-MAD-S (1.6): 38 s on 16 vCPUs (Intel Xeon).", "HSE06 single points in our DFT code, from r²SCAN+rVV10's states, 2 runs (126 to 134 atoms): 67 to 172 s each on one H100.", "basin hopping on the learned potentials PET-MAD-XS and PET-MAD-S (1.6), 2 runs (134 atoms): 1,893 to 2,196 s each on 16 vCPUs (AMD EPYC).", "random changes to structures, with no calculation, 2 runs: 8 s each on 4 vCPUs (Intel Xeon).", "relaxations with a learned potential, and not DFT, 2 runs (134 atoms): 32 to 35 s each on one shared H100.", "r²SCAN+rVV10 relaxations of a coverage's candidates in our DFT code, with other functionals' single points (134 atoms): 3,715 s on 16 vCPUs (AMD EPYC).", "r²SCAN+rVV10 relaxations of the surfaces that products leave behind, in our DFT code, with other functionals' single points (130 atoms): 4,672 s on 16 vCPUs (Intel Xeon)."]}